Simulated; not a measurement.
{"formula": "NiIr", "space_group": "C2/m", "property": "surface energy and work function", "of": {"face": "(1 0 0)", "termination": "NiIr, with NiIr at 2.12 Å beneath it as cut"}, "method": {"name": "r²SCAN on a slab", "program": "dft", "known_error": "In our r²SCAN tests, work functions were 0.2 eV too low on average and up to 0.7 (37 faces of 16 crystals), and five elements' mean surface energies within 21% of measurement; compounds' are untested."}, "notes": ["The slab has no spin, so any moment that Ni would take up at the face is left out.", "The surface stress is rough: in our test on one face of a metal, it went from 0.8 to 1.9 N/m with the mesh and the thickness.", "The cut breaks 34.1 Ni–Ir (2.63 Å), 8.5 Ir–Ir (2.58 Å) and 8.5 Ni–Ni (2.57 Å) bonds per nm², for the two new faces together.", "The slab is bare and stoichiometric. A learned potential (PET-OMat) chose its cut and starting positions, from which r²SCAN relaxed it. A reconstruction may have been missed, and no other thickness was tried.", "The values leave out spin–orbit coupling."], "structure": {"cell": {"a": 8.653, "b": 2.677, "c": 4.375, "beta": 100.74}, "sites": [["Ni", "4i", 0.1258, 0, 0.3843], ["Ir", "4i", 0.3752, 0, 0.1208]], "relaxed_in": "r²SCAN", "starting_structure": "a calculated one from the Alexandria database", "slab": {"atoms": 16, "thickness_A": 17.0, "surface_cell": {"a": 2.68, "b": 4.38, "gamma": 90.0}}}, "values": {"surface_energy_J_per_m2": 2.54, "work_function_eV": 5.32, "tensile_surface_stress_averaged_over_directions_N_per_m": 4.0, "outer_atoms_move_out_from_slab_middle_A": {"Ni": 0.01, "Ir": -0.04}}, "ground_state": {"method": "r²SCAN", "program": "dft", "energy_above_hull_meV_per_atom": 27, "magnetic_order": "none"}, "notes_on_the_results": {"notes": ["Another cut of this face gives 2.47 J/m².", "The remaining notes are on the crystal's structure and ground state.", "The crystal lies 27 meV per atom above another structure of this formula, one from Alexandria in space group I4_1/amd."]}, "run_times": {"this_property": ["The learned potential PET-OMat, first guess at the structure, which DFT may not use (4 atoms): 9 s on 4 vCPUs (AMD EPYC).", "The learned potential PET-OMat, screening and relaxations of candidate slabs, 3 runs (at most 112 atoms): from 29 s (1 face) to 62 s (13 faces) on 16 vCPUs, summing to 2.1 min.", "r²SCAN relaxation in a fixed cell, 4 runs (cell with vacuum): from 28 s (16 atoms, 112 k-points, 4 steps) to 88 s (28 atoms, 64 k-points, 4 steps) on 16 vCPUs (Intel Xeon), summing to 3.3 min.", "r²SCAN single point, 7 runs: from 26 s (16 atoms, 273 k-points, cell with vacuum) to 1.7 min (28 atoms, 132 k-points, cell with vacuum) on 16 vCPUs (Intel Xeon), summing to 5.4 min.", "Together these used 2.9 vCPU-hours.", "These runs were for 4 cuts of its faces together."]}}